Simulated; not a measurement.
{"formula": "Sn2TeSe3", "space_group": "Pm", "property": "electronic permittivity and Born charges", "method": {"name": "HSE06 perturbation theory, with the ions held, on the structure from r²SCAN+rVV10", "program": "dft", "known_error": "In our tests of HSE06 on 19 crystals without moments, the electronic permittivity was typically 2% from the measured one, and at worst 35% too low."}, "notes": ["The structure's stability wasn't tested in HSE06.", "The values leave out spin–orbit coupling."], "caution": "Some of these results are doubtful; see the notes after them.", "structure": {"cell": {"a": 6.366, "b": 3.909, "c": 6.744, "beta": 90.17}, "sites": [["Sn", "1a", 0, 0, 0], ["Sn", "1b", 0.0086, 0.5, 0.5063], ["Te", "1a", 0.7233, 0, 0.3393], ["Se", "1a", 0.2522, 0, 0.6741], ["Se", "1b", 0.2475, 0.5, 0.1677], ["Se", "1b", 0.7596, 0.5, 0.832]], "relaxed_in": "r²SCAN+rVV10", "starting_structure": "a calculated one from the Open Quantum Materials Database"}, "values": {"electronic_permittivity": null, "refractive_index": null, "principal_refractive_indices": null, "birefringence": null, "reflectance_below_the_gap": null, "electronic_polarisability_Å3_per_formula_unit": null, "electronic_permittivity_tensor": null, "born_charges_e": null}, "ground_state": {"method": "r²SCAN+rVV10", "program": "dft", "energy_above_hull_meV_per_atom": 31, "magnetic_order": "none"}, "notes_on_the_results": {"notes": ["The numbers that follow are only as calculated, and are too unsure to count as results. The response to a field didn't converge with the k-points of our usual mesh, and no finer one was run.", "Electronic permittivity ε∞, with the ions held: 10.39 along b, and from 7.44 to 10.27 in the plane of a and c, with a mean of 9.37. Well below the gap and above the vibrations, the mean gives a refractive index of 3.061, and the birefringence is 0.495. Light that passes straight through the layers has indices of 3.205 and 3.224, which differ by 0.019.", "Born charges in e, as means over directions: Sn1 +4.29 (principal values +2.00, +5.38 and +5.50), Sn2 +4.13 (principal values +2.05, +5.04 and +5.28), Te −1.87 (principal values −2.70, −2.20 and −0.70), Se1 −2.02 (principal values −2.65, −2.40 and −1.02), Se2 −2.28 (principal values −2.91, −2.67 and −1.26), Se3 −2.25 (principal values −3.03, −2.66 and −1.07).", "Where the gap without exact exchange is narrow or closed, as it is here, HSE06's electronic permittivity can be far off.", "The remaining notes are on the crystal's structure and ground state.", "In r²SCAN+rVV10, a gap as narrow as this crystal's is often half the real one, or less."]}, "run_times": {"this_property": ["HSE06 single point (6 atoms, 48 k-points): 13 s on 16 vCPUs (AMD EPYC).", "HSE06 DFPT permittivity and Born charges with their ground state (6 atoms, 48 k-points): 22 min on 16 vCPUs (Intel Xeon).", "Together these used 5.9 vCPU-hours."]}}